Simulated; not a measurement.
{"formula": "Sr2GeO4", "space_group": "Pna2_1", "property": "point defect", "of": {"defect": "Al on Ge's site", "site": ["Ge", "4a", 0.2355, 0.7188, 0.486]}, "method": {"name": "r²SCAN supercell at one k-point, searched from several starting structures in PBEsol, relaxed in VASP, given its energies by single points in our DFT code, corrected for its size, and set against HSE06's band edges", "program": "VASP 6.6.1 for the supercells' structures, with our DFT code for their energies, our DFT code for the band edges and the permittivity, and pydefect 0.10.1 for the correction", "known_error": "Twenty-four acceptors' levels were 0.26 eV from measured ones on average, and mostly too deep; formation energies were 0.5 eV off for Schottky and Frenkel pairs, nearly all in halides, and a like calculation of neutral oxygen vacancies was 0.8 eV off. All those tests but the oxygen vacancies' had VASP's energies for the supercells, and not our DFT code's. The cells weren't relaxed again in our DFT code, which would usually change the energies only slightly. A capture's relaxation and emission peak are more sensitive to that."}, "notes": ["Charges from +1 to −1 were calculated, in a supercell of 112 atoms whose images lie 11.5 Å apart. There, at one mean-value k-point, away from Γ, VASP relaxed nine defect structures with PBEsol, and then, with r²SCAN, the best at each charge that the defect held. A relaxation stops, often at its first step in the second functional, once it is predicted to gain under 4 meV more in the first or 8 meV in the second, and that gain is counted. One that runs out of steps may have up to 50 meV left. The size correction (after Kumagai and Oba) uses a static permittivity of 12.1 to 13.5 by axis. Of two sites it is on the one that is lowest at a charge of −1, by 0.00 eV in PBEsol. Its other charges were started only there, and on another site its levels may differ.", "The remaining notes are on the crystal's structure and ground state.", "The gap in r²SCAN is typically 20 to 30% too narrow, by our tests."], "values": {"host_band_gap_eV": 5.47, "stable_charges": [1, 0, -1], "transition_levels": [{"charges": "+1/0", "above_valence_band_eV": null, "below_conduction_band_eV": null}, {"charges": "0/-1", "above_valence_band_eV": 1.41, "below_conduction_band_eV": 4.06}], "formation_energy_with_fermi_level_at_valence_band_top_eV": {"+1": null, "0": 1.22, "-1": 2.62}, "formation_energy_with_fermi_level_in_mid_gap_eV": -0.11, "growth_for_these_energies": {"favours_the_defect": "most", "chemical_potentials_from_elements_at_0_K_eV": {"Al": -7.09, "Ge": -5.12}, "in_equilibrium_with": ["O₂ gas at 1000 K and 1 bar", "solid SrO from the Materials Project", "solid Sr₁₀Al₆O₁₉ from the Materials Project"]}, "unpaired_electrons": {"+1": null, "0": 1, "-1": 0}, "capture_of_a_carrier": {"charge_before": 0, "captures": "electron", "zero_phonon_line_eV": 4.06, "relaxation_energy_eV": 1.38, "mean_phonon_energy_meV": 53, "huang_rhys_factor": null, "classical_barrier_to_nonradiative_capture_eV": null, "emission_peak_if_radiative_eV": 2.68, "emission_width_at_300_K_eV": 0.72}}, "structure": {"cell": {"a": 14.306, "b": 5.877, "c": 9.936}, "sites": [["Sr", "4a", 0.0442, 0.2237, 0], ["Sr", "4a", 0.1209, 0.203, 0.3672], ["Sr", "4a", 0.1286, 0.728, 0.7721], ["Sr", "4a", 0.2035, 0.7088, 0.142], ["Ge", "4a", 0.0207, 0.2723, 0.6536], ["Ge", "4a", 0.2355, 0.7188, 0.486], ["O", "4a", 0.005, 0.0458, 0.7651], ["O", "4a", 0.0301, 0.4782, 0.2221], ["O", "4a", 0.0433, 0.7865, 0.0051], ["O", "4a", 0.1232, 0.82, 0.5186], ["O", "4a", 0.1364, 0.3313, 0.6134], ["O", "4a", 0.2025, 0.1444, 0.135], ["O", "4a", 0.2038, 0.4652, 0.9305], ["O", "4a", 0.2478, 0.5074, 0.3624]], "relaxed_in": "r²SCAN", "starting_structure": "a calculated one from the Materials Project"}, "ground_state": {"method": "r²SCAN", "program": "our DFT code", "energy_above_hull_meV_per_atom": 0, "magnetic_order": "none"}, "notes_on_the_results": {"notes": ["Aligned by the mean electrostatic potential, HSE06's valence-band top lies 0.80 eV below r²SCAN's, and its conduction-band bottom 0.21 eV above r²SCAN's, whose gap is 4.46 eV with the supercell's settings. Unless it is said below, a deep level stays put while those edges move, so its depth changes by that edge's shift.", "The formation energies and levels are from single points in our DFT code with r²SCAN, at the same k-point, on the structures that VASP relaxed: the perfect cell's and the defect's at charges of +1, 0 and −1. The elements' energies are our DFT code's too, as the chemical potentials are. The structures, the spins, the orbitals that decide which states count and the relaxation that follows a capture are VASP's. So are r²SCAN's own gap and band edges above, and the energy by which the perfect crystal traps a carrier, which therefore compares only roughly with the energies here.", "At a charge of −1, it has 4 O at 1.75 to 1.79 Å, where Ge had 4 O at 1.74 to 1.78 Å. At a charge of 0, with one unpaired electron and 86% of the atoms' spin on two O, it has 4 O at 1.73 to 1.80 Å, where Ge had 4 O at 1.74 to 1.78 Å. At a charge of +1, it has 4 O at 1.73 to 1.85 Å, where Ge had 4 O at 1.74 to 1.78 Å, and lies 0.3 Å off the site.", "At a charge of 0 the defect can capture an electron from the conduction-band bottom, which frees 4.06 eV. The atoms then move, by 3.6 amu^½ Å in mass-weighted distance, and give 1.38 eV to phonons, so the emission peaks at 2.68 eV. Of that relaxation, 0.37 eV is the correction for the cell's size, mostly for the ions' polarisation beyond it. The motion and its forces are only those within the cell. By the forces that set off that motion, the phonons' mean energy is 53 meV. That makes the band 0.63 eV wide at half its height in the cold, and 0.72 eV at 300 K. The classical barrier to capture and the Huang–Rhys factor are too sensitive to the small forces that were left on the initial structure to be given. Any error in HSE06's gap passes into these energies. Stiff modes rule the phonons' mean energy, so a Huang–Rhys factor made from it would be a lower bound. The electron is taken from its band's edge, though by this method it first traps itself in this crystal, by 0.57 eV, which would lower the zero-phonon line by as much. In our tests in GaN, this method's emission peaks were 0.15 to 0.9 eV too low.", "O₂ is taken as no richer than at 1000 K and 1 bar, and all else is at 0 K. With the Fermi level less than 2.85 eV below the conduction-band bottom its energy is below zero, so it would form until it had pushed the Fermi level back.", "The level (+1/0) lies inside r²SCAN's own valence band, and would leave the gap if it moved with that edge to HSE06's. By this method, the last hole at a charge of +1 is bound hardly more deeply, if at all, than one that traps itself in the perfect crystal, which gains 1.09 eV with its self-interaction avoided. So it may belong or pass to the host, and that charge may not be stable. This Al has no valence electron left to give once the defect's charge is −1, so at +1 the further holes are on the host's atoms, some of which may have formed a new bond. Only the nearest neighbours are listed, so longer bonds may be left out. HSE06 often makes so wide a gap too narrow, by a few tenths of an eV or, in the widest, by over 2 eV, so levels may lie further from one edge or both than is given, and one just inside the true gap may be missed. The edges' error also passes into the formation energies of charged states, and of those with a shallow or localised carrier.", "With two or more holes, this defect may have a lower structure than the search found, since two O atoms can then bond, and not every pair was tried. So the values that this is likeliest to change aren't given, and the others are for the structures that were found."]}, "run_times": {"this_property": ["Our DFT code, r²SCAN single point, 5 runs: from 36 s (56 atoms, 12 k-points) to 2.9 min (112 atoms, 1 k-point, charged cell) on 4 vCPUs, summing to 8.5 min.", "Our DFT code, HSE06 single point (56 atoms, 8 k-points): 2.8 min on 32 vCPUs (AMD EPYC).", "Our DFT code, r²SCAN single point with band energies (56 atoms, 30 k-points, bands at 4 k-points): 22 s on 16 vCPUs (AMD EPYC).", "Our DFT code, r²SCAN DFPT Γ-point phonons, permittivity and Born charges with their ground state (56 atoms, 12 k-points, further k-points of its own for the field's response): 6.8 min on 16 vCPUs (AMD EPYC).", "pydefect, finite-size charge corrections, 10 runs: 2 s each on 4 vCPUs, summing to 20 s.", "Its runs, timed or not, include those on the perfect crystal, and any on an element, but not those behind its hull of competing phases."]}}